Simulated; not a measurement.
{"formula": "Sr2Ag3Au", "space_group": "Fmmm", "property": "relaxed structure and formation energy", "method": {"name": "r²SCAN", "program": "dft", "known_error": "On alloys and other crystals with few anions or none in our tests, it missed measured formation enthalpies by 0.05 eV per atom and volumes by 1.5% on average. Its competing phases and elements may have used any of our builds. Put on one zero, their energies agreed within 0.13 meV per atom in nine of ten, but about one magnetic run in fifty ended in another state."}, "notes": ["A learned potential took the relaxation's first steps, and DFT finished it. No distortion of lower symmetry was looked for, except any that an order of spins or orbitals brings, so the crystal may be unstable against one.", "The values with spin–orbit coupling rest on a further run, with no atom moved. All the others leave it out.", "The hull is built from a list of measured and predicted phases of these elements, in the same method. Most of those were relaxed by a learned potential and then loosely by DFT, which in a few left the potential's cell as it was.", "In our tests the cohesive energies of 22 transition metals missed by 0.4 eV per atom on average, and a compound carries its elements' errors in proportion.", "The states at the Fermi level are averaged over about 0.1 eV.", "A label such as Sr1 counts that element's sites, in the structure's order.", "The formation energy is relative to fcc Sr (ferromagnetic in r²SCAN, unlike the real metal; the moments lower that metal by about 8 meV per Sr atom), fcc Ag and fcc Au."], "caution": "Some of these results are doubtful; see the notes after them.", "structure": {"cell": {"a": 8.055, "b": 9.507, "c": 16.456}, "sites": [["Sr", "8f", 0.25, 0.25, 0.25], ["Sr", "8g", 0.2473, 0, 0], ["Ag", "8i", 0, 0, 0.3342], ["Ag", "16m", 0, 0.2485, 0.417], ["Au", "8i", 0, 0, 0.1667]], "relaxed_in": "r²SCAN", "before_relaxation": {"source": "a calculated one from the Alexandria database", "space_group": "Fmmm", "cell": {"a": 7.956, "b": 9.691, "c": 16.705}, "sites": [["Sr", "8f", 0.25, 0.25, 0.25], ["Sr", "8g", 0.2474, 0, 0], ["Ag", "8i", 0, 0, 0.334], ["Ag", "16m", 0, 0.2486, 0.4168], ["Au", "8i", 0, 0, 0.1663]]}}, "values": {"formation_energy_eV_per_atom": -0.417, "energy_above_hull_meV_per_atom": 15, "cohesive_energy_eV_per_atom": 3.02, "band_gap_eV": 0.0, "states_at_fermi_level_per_eV_per_atom": 0.34, "unenhanced_sommerfeld_coefficient_mJ_per_K2_per_mol_of_atoms": 0.8, "density_g_per_cm3": 7.33, "volume_Å3_per_atom": 26.25, "magnetic_order": "none", "formation_energy_with_spin_orbit_eV_per_atom": -0.414, "band_gap_with_spin_orbit_eV": 0.0, "states_at_fermi_level_with_spin_orbit_per_eV_per_atom": 0.33, "dimensions_of_bonding": 3, "is_polar": false, "nearest_neighbours_Å": {"Ag–Ag": 2.73, "Ag–Au": 2.76, "Sr–Au": 3.39}, "neighbours": {"Sr1": "4 Au at 3.40 Å, 8 Ag at 3.41 Å and 2 Sr at 4.03 Å", "Sr2": "2 Au at 3.39 Å, 10 Ag at 3.40 Å and 2 Sr at 3.98 and 4.07 Å", "Ag1": "2 Ag at 2.73 Å, 1 Au at 2.76 Å and 6 Sr (2 at 3.40 and 4 at 3.41 Å)", "Ag2": "2 Ag at 2.73 Å, 1 Au at 2.76 Å and 6 Sr (4 at 3.40 and 2 at 3.41 Å)", "Au": "3 Ag at 2.76 Å and 6 Sr (2 at 3.39 and 4 at 3.40 Å)"}, "lowest_mixture_of_other_formulas": [{"formula": "SrAg2", "space_group": "Imma", "share_of_atoms": 0.5, "formation_energy_eV_per_atom": -0.287, "structure_is_from": "the Materials Project"}, {"formula": "SrAgAu", "space_group": "Pnma", "share_of_atoms": 0.5, "formation_energy_eV_per_atom": -0.576, "structure_is_by_analogy": true}], "energy_above_that_mixture_meV_per_atom": 15}, "notes_on_the_results": {"notes": ["Another structure of this formula, one from Alexandria in space group Cm, lies 13 meV per atom below the crystal. That structure has a formation energy of −0.430 eV per atom and 25.3 Å³ per atom, and is listed with 6 atoms in its primitive cell. On its own mesh of k-points, that structure's gap is zero in r²SCAN.", "No lower state came from starting with parallel spins."]}, "run_times": {"relaxation_and_ground_state": ["The learned potential PET-MAD, first guess at the structure, which DFT may not use (12 atoms): 19 s on 4 vCPUs (AMD EPYC).", "r²SCAN single point, 2 runs (12 atoms): 19 s (135 k-points, light settings) and 27 s (32 k-points, spin-polarised) on 4 vCPUs (Intel Xeon).", "r²SCAN single point, 3 runs (12 atoms): from 6 s (135 k-points, spin-polarised, light settings) to 14 s (288 k-points) on 16 vCPUs, summing to 26 s.", "r²SCAN relaxation (12 atoms, 128 k-points, 5 steps): 6 s on 16 vCPUs (AMD EPYC).", "r²SCAN single point with band energies (12 atoms, 189 k-points, bands at 137 k-points): 25 s on 16 vCPUs (Intel Xeon).", "r²SCAN single point with density of states (12 atoms, 63 k-points, 504-point k-mesh for the density of states): 7 s on 16 vCPUs (AMD EPYC).", "r²SCAN+SOC single point with density of states (12 atoms, 63 k-points, 504-point k-mesh for the density of states): 61 s on 16 vCPUs (Intel Xeon).", "Together these used 38 vCPU-minutes."]}}